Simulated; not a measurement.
{"formula": "LiBeP", "space_group": "P4/nmm", "property": "point defect", "of": {"defect": "Be on Li's site"}, "method": {"name": "HSE06 supercell at one k-point, with the atoms held where r²SCAN left them after a search in PBEsol, and corrected for its size", "program": "VASP 6.6.1, with our DFT code for the band gap and the permittivities, and pydefect 0.10.1 for the correction"}, "notes": ["Charges from +1 to −3 were calculated, in a supercell of 60 atoms whose images lie 10.1 Å apart. There, at one mean-value k-point, away from Γ, VASP relaxed 20 defect structures with PBEsol, and then, with r²SCAN, the best at each charge that the defect held. A relaxation stops, often at its first step in the second functional, once it is predicted to gain under 4 meV more in the first or 8 meV in the second, and that gain is counted. One that runs out of steps may have up to 50 meV left. The size correction (after Kumagai and Oba) uses a static permittivity of 10.9 to 16.4 by axis.", "Only the nearest neighbours are listed, so longer bonds may be left out.", "The remaining notes are on the crystal's structure and ground state.", "The gap in r²SCAN is typically 20 to 30% too narrow, by our tests."], "caution": "Some of these results are doubtful; see the notes after them.", "values": {"host_band_gap_eV": 1.77, "stable_charges": [1, 0, -1], "transition_levels": [{"charges": "+1/0", "above_valence_band_eV": 1.57, "below_conduction_band_eV": 0.2}, {"charges": "0/-1", "above_valence_band_eV": 1.7, "below_conduction_band_eV": 0.07}]}, "structure": {"origin_choice": 2, "cell": {"a": 3.608, "c": 6.003}, "sites": [["Li", "2c", 0.25, 0.25, 0.3535], ["Be", "2a", 0.75, 0.25, 0], ["P", "2c", 0.25, 0.25, 0.783]], "relaxed_in": "r²SCAN", "starting_structure": "a measured one from the Crystallography Open Database"}, "ground_state": {"method": "r²SCAN", "program": "our DFT code", "energy_above_hull_meV_per_atom": 0, "magnetic_order": "none"}, "notes_on_the_results": {"notes": ["VASP then ran HSE06 on four of the defect's structures and on the perfect cell, with the atoms held. Those are the states that were stable in r²SCAN or might become so, and the hybrid hasn't tested any other charge. The valence-band top is the perfect cell's highest level, moved by r²SCAN's step from its k-point to the true top, and the gap of 1.8 eV is HSE06's by our DFT code.", "As the Fermi level rises through the gap, the defect's charge goes from +1 to 0, then −1. (+1/0) lies 1.57 eV above the valence-band top and 0.20 eV below the conduction-band bottom. (0/−1) lies 1.70 eV above the valence-band top and 0.07 eV below the conduction-band bottom.", "Counting from the valence-band top, the study from r²SCAN's energies, in the same gap, has (+1/0) at 1.60 eV.", "At a charge of +1, it has 3 P at 2.19 to 2.27 Å, 1 Be at 2.60 Å and 2 Li at 2.68 Å, where Li had 5 P at 2.58 to 2.68 Å, 4 Be at 2.79 Å and 4 Li at 3.10 Å (of which 2 Li are now 3.54 Å away, 3 Be are now 3.08 to 3.55 Å away and 2 P are now 3.42 Å away), and lies 0.9 Å off the site. At a charge of 0, with one unpaired electron and 38% of the atoms' spin on one Be, it has 3 P at 2.19 to 2.29 Å, 2 Li at 2.54 Å and 1 Be at 2.55 Å, where Li had 5 P at 2.58 to 2.68 Å, 4 Be at 2.79 Å and 4 Li at 3.10 Å (of which 2 Li are now 3.58 to 3.60 Å away, 3 Be are now 3.16 to 3.68 Å away and 2 P are now 3.56 Å away), and lies 1.1 Å off the site. At a charge of −1, it has 4 Be at 2.14 to 2.82 Å, 3 P at 2.29 to 2.42 Å and 2 Li at 2.81 to 2.86 Å, where Li had 5 P at 2.58 to 2.68 Å, 4 Be at 2.79 Å and 4 Li at 3.10 Å (of which 2 Li are now 3.40 to 3.50 Å away and 2 P are now 3.24 Å away), and lies 0.6 Å off the site, and one Be atom has moved 1.1 Å towards the defect's site.", "The charge 0 is stable by only 0.06 eV, which is within this method's error, so it may not be stable at all. The level (0/−1) lies so near the conduction-band bottom that the charge −1 may not be stable."], "on_the_method": {"known_error": "This sort of defect wasn't checked systematically, but donors' levels deeper than 0.1 eV were 0.3 eV from measured ones on average, and anion vacancies' 0.5 eV."}}, "run_times": {"this_property": ["Our DFT code, r²SCAN single point (6 atoms, 128 k-points): 7 s on 4 vCPUs (Intel Xeon Platinum 8259CL).", "Our DFT code, HSE06 single point with band energies (6 atoms, 128 k-points, bands at 3 k-points): 17 s on 16 vCPUs (AMD EPYC).", "Our DFT code, r²SCAN single point with band energies (6 atoms, 216 k-points, bands at 4 k-points): 5 s on 4 vCPUs (AMD EPYC).", "Our DFT code, r²SCAN DFPT Γ-point phonons, permittivity and Born charges with their ground state (6 atoms, 192 k-points, 600-point k-mesh for the density and further k-points of its own for the field's response): 35 s on 4 vCPUs (AMD EPYC).", "pydefect, finite-size charge corrections, 23 runs: 2 to 3 s each on 4 vCPUs, summing to 51 s.", "Its runs, timed or not, include those on the perfect crystal, and the semilocal search for the defect's structures."]}}